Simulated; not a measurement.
{"formula": "Ni2NbGa", "space_group": "Fm-3m", "property": "relaxed structure and ground state", "method": {"name": "BLYP", "program": "dft", "in_general": "The crystal is relaxed with density functional theory in a plane-wave PAW code, using BLYP, a GGA functional, with spin. DFT starts from a learned potential's guess (PET-MAD or PET-OMat) where that lies near the starting structure, and from the starting structure too where the guess goes far. A few collinear magnetic orders are tried wherever a moment survives, and the relaxation keeps the starting symmetry unless such an order lowers it. All this is at 0 K, for perfectly ordered crystals, without zero-point energy, spin–orbit coupling, a Hubbard U or long-range dispersion forces."}, "structure": {"cell": {"a": 6.078}, "sites": [["Ni", "8c", 0.25, 0.25, 0.25], ["Nb", "4a", 0, 0, 0], ["Ga", "4b", 0.5, 0.5, 0.5]], "relaxed_in": "BLYP", "starting_structure": "a calculated one from the Materials Project", "before_relaxation": {"space_group": "Fm-3m", "cell": {"a": 5.947}, "sites": [["Ni", "8c", 0.25, 0.25, 0.25], ["Nb", "4a", 0, 0, 0], ["Ga", "4b", 0.5, 0.5, 0.5]]}}, "values": {"volume_Å3_per_atom": 14.03, "density_g_per_cm3": 8.28, "formation_energy_eV_per_atom": -0.273, "band_gap_eV": 0.0, "magnetic_order": "none"}, "notes_on_the_results": {"notes": ["Relaxed Ni₂NbGa: space group Fm-3m, 4 atoms in the primitive cell, 14.03 Å³ per atom, 8.28 g/cm³", "Neighbours: Ni has 4 Nb at 2.63 Å, 4 Ga at 2.63 Å and 6 Ni at 3.04 Å. Nb has 8 Ni at 2.63 Å and 6 Ga at 3.04 Å. Ga has 8 Ni at 2.63 Å and 6 Nb at 3.04 Å.", "Formation energy: −0.273 eV per atom, from ferromagnetic fcc Ni (space group Fm-3m), bcc Nb (space group Im-3m) and α-Ga (space group Cmce).", "Magnetism: no moments. No lower state came from starting with parallel or opposed spins.", "Band gap (BLYP): none, so it is a metal. The density of states at the Fermi level, averaged over about 0.1 eV, is 0.58 per eV per atom."]}, "run_times": {"this_calculation": ["BLYP single point, 9 runs: from 3 s (4 atoms, 8×8×8 k-mesh, light settings) to 23 s (8 atoms, 256 k-points, spin-polarised, light settings) on 4 vCPUs, summing to 78 s.", "BLYP relaxation, 2 runs (4 atoms): 10 s (16×16×16 k-mesh, 4 steps) and 13 s (9×9×9 k-mesh, 5 steps) on 4 vCPUs (Intel Xeon).", "BLYP single point with band energies (4 atoms, 9×9×9 k-mesh, bands at 132 k-points): 13 s on 4 vCPUs (Intel Xeon).", "Together these used 7.6 vCPU-minutes."]}}